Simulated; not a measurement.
{"formula": "CdInPS", "space_group": "R3m", "property": "electronic permittivity and Born charges", "method": {"name": "HSE06 perturbation theory, with the ions held, on the structure from r²SCAN+rVV10", "program": "dft", "known_error": "In our tests of HSE06 on 19 crystals without moments, the electronic permittivity was typically 2% from the measured one, and at worst 35% too low."}, "notes": ["The indices and the reflectance, at normal incidence, hold well below the gap and above the vibrations, and the polarisability is by Clausius and Mossotti's relation. A single permittivity is a mean over directions, and the single index and the reflectance follow from the mean electronic permittivity. The principal indices are listed lowest first, and the birefringence is their spread.", "Tensors have x along a and y in the plane of a and b, and a Born tensor is that of the atom at its site's listed position, with a row for each direction of the field.", "The structure's stability wasn't tested in HSE06.", "The remaining notes are on the crystal's structure and ground state.", "The gap in r²SCAN+rVV10 is typically 20 to 30% too narrow, by our tests."], "caution": "Some of these results are doubtful; see the notes after them.", "structure": {"cell": {"a": 4.148, "c": 20.371}, "sites": [["Cd", "3a", 0, 0, 0], ["In", "3a", 0, 0, 0.4966], ["P", "3a", 0, 0, 0.1242], ["S", "3a", 0, 0, 0.6208]], "relaxed_in": "r²SCAN+rVV10", "starting_structure": "a calculated one, made by putting other elements into a structure from the Materials Project or the Crystallography Open Database and relaxing it with the learned potential PET-OMat"}, "values": {"electronic_permittivity": 6.95, "refractive_index": 2.64, "principal_refractive_indices": [2.588, 2.66, 2.66], "birefringence": 0.072, "reflectance_below_the_gap": 0.202, "electronic_polarisability_Å3_per_formula_unit": 16.1, "electronic_permittivity_tensor": [[7.08, 0, 0], [0, 7.08, 0], [0, 0, 6.7]], "born_charges_e": [{"site": "Cd", "mean": 2.14, "tensor": [[2.08, 0, 0], [0, 2.08, 0], [0, 0, 2.27]]}, {"site": "In", "mean": 2.64, "tensor": [[2.68, 0, 0], [0, 2.68, 0], [0, 0, 2.55]]}, {"site": "P", "mean": -2.31, "tensor": [[-2.54, 0, 0], [0, -2.54, 0], [0, 0, -1.84]]}, {"site": "S", "mean": -2.47, "tensor": [[-2.21, 0, 0], [0, -2.21, 0], [0, 0, -2.99]]}]}, "ground_state": {"method": "r²SCAN+rVV10", "program": "dft", "energy_above_hull_meV_per_atom": 12, "magnetic_order": "none"}, "notes_on_the_results": {"notes": ["Where the gap without exact exchange is narrow or closed, as it is here, HSE06's electronic permittivity can be far off."]}, "run_times": {"this_property": ["HSE06 single point (4 atoms, 108 k-points): 13 s on 16 vCPUs (AMD EPYC).", "HSE06 DFPT permittivity and Born charges with their ground state (4 atoms, 108 k-points, 864-point k-mesh for the field's response in a reduced basis, 2,048-point k-mesh for the sum of the electric susceptibility, 3×3×3 k-mesh for the exact exchange in that response): 3.5 min on 32 vCPUs (AMD EPYC).", "Together these used 1.9 vCPU-hours."]}}